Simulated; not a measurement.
{"material": "amorphous Be₀.₅Hf₀.₅O₀.₉₁N₀.₃₉ on GaN", "family": "amorphous insulators on GaN and silicon carbide", "design": {"channel": "GaN", "host": "Be", "guest": "Hf", "share": 0.5, "nitrogen": 0.3}, "what": "one periodic stack of amorphous Be₀.₅Hf₀.₅O₀.₉₁N₀.₃₉ and GaN(0001), with two interfaces", "formula": "Be28Ga120Hf28H18N144O57", "method": "Quenched from the melt with the learned potential PET-MAD, and partly relaxed in r²SCAN with the channel's inner planes held. The barriers use this stack's line-up, HSE06 edges for the channel, and dielectric-dependent PBE0 edges for the vibrating glass. The channel is two mirrored halves, whose backs are capped with hydrogen and face each other across a gap.", "check_against_measurements": {"summary": "Barriers for holes were compared with 18 photoemission values from three groups, mostly of simple oxides on GaN. A change of insulator within one group's values was 0.63 eV off, against 1.03 eV for predicting no change, but among the metal oxides alone it was hardly better than predicting no change. Barriers for electrons failed the same check (1.6 eV off, no better than no change), and oxynitrides, the interface's own dipole and the other properties are unchecked.", "properties": {"barrier for holes": {"bar": "missed, with an error in a change of 0.63 eV, where 0.5 was allowed and predicting no change gives 1.03", "least_change_taken_as_resolved": "0.65 eV"}}, "failed": {"barrier for electrons": "an error in a change of 1.63 eV, against a bar of 0.50 and 1.60 for predicting no change"}}, "known_limit": "Against 12 measured cases on GaN and SiC, ten of this method's conduction edges were within about 0.8 eV, as often high as low. MgO's was about 3 eV too low, and that of an oxide of Al and Ti 1.5 eV too high. So a change in the barrier for electrons between insulators was no better than predicting none.", "caveats": ["By our own rule, a cell is partly crystallised if its cations' strongest Bragg peak is over half a perfect crystal's. Glassy ones have 0.15 to 0.4 of it, and some lie between.", "The hybrid's gaps of these glasses can miss those of real films by about 2 eV either way. Silica's is 9.9 eV against a measured 8.9 (Afanas'ev and Stesmans, 2000), and MgO's barriers on GaN are 2.3 eV for holes and 0.1 for electrons, against a measured 1.2 and 2.8 (Supardan and colleagues, 2019)."], "against_photoemission": "This very pair wasn't compared. In the check's HfO₂ on GaN, the barrier for holes is 0.31 eV above the median of 2 series of measurements (whose values span 1.3 eV). Nitrogen moves the valence edge, and this design may miss by another amount.", "quench_ps": 13.8, "partly_crystallised": false, "strongest_bragg_peak_of_the_cations": 0.147, "barriers_ev": {"electrons": 1.431, "holes": 0.202}, "r2scan_gap_at_one_k_point_ev": 2.081, "largest_force_left_ev_angstrom": 0.086, "structure_from_learned_potential": {"lattice_angstrom": [[9.567, 5.524, 0.0], [-9.567, 5.524, 0.0], [0.0, 0.0, 45.536]], "sites_fractional": [["Ga", 0.0001, 0.4968, 0.6158], ["Ga", 0.1642, 0.8287, 0.614], ["Ga", 0.0019, 0.0013, 0.6177], ["Ga", 0.1683, 0.3342, 0.6131], ["Ga", 0.3308, 0.6623, 0.6138], ["Ga", 0.3381, 0.1668, 0.6191], ["Ga", 0.5008, 0.5036, 0.6155], ["Ga", 0.6696, 0.8345, 0.6142], ["Ga", 0.4962, 0.993, 0.6196], ["Ga", 0.6736, 0.3375, 0.6169], ["Ga", 0.8329, 0.6672, 0.6149], ["Ga", 0.8316, 0.1661, 0.6143], ["N", 0.165, 0.6628, 0.6005], ["N", 0.3345, 0.9987, 0.6039], ["N", 0.1704, 0.1656, 0.6026], ["N", 0.3339, 0.4987, 0.6004], ["N", 0.4997, 0.8322, 0.603], ["N", 0.5026, 0.334, 0.6031], ["N", 0.6674, 0.6674, 0.6009], ["N", 0.8365, 0.0008, 0.601], ["N", 0.6607, 0.1627, 0.6029], ["N", 0.8369, 0.5026, 0.6017], ["N", 0.0001, 0.8361, 0.6021], ["N", 0.9998, 0.3313, 0.601], ["Ga", 0.1659, 0.6656, 0.5583], ["Ga", 0.3345, 0.0008, 0.5599], ["Ga", 0.1673, 0.1656, 0.5595], ["Ga", 0.3339, 0.4999, 0.5581], ["Ga", 0.5001, 0.8341, 0.5593], ["Ga", 0.5001, 0.3329, 0.5599], ["Ga", 0.6667, 0.6666, 0.5585], ["Ga", 0.8346, 0.0003, 0.5587], ["Ga", 0.665, 0.1657, 0.5596], ["Ga", 0.8337, 0.5001, 0.559], ["Ga", 0.9997, 0.8343, 0.5591], ["Ga", 0.9999, 0.3332, 0.5584], ["N", 0.0, 0.5, 0.5451], ["N", 0.1667, 0.8333, 0.5451], ["N", 0.0, 0.0, 0.5451], ["N", 0.1667, 0.3333, 0.5451], ["N", 0.3333, 0.6667, 0.5451], ["N", 0.3333, 0.1667, 0.5451], ["N", 0.5, 0.5, 0.5451], ["N", 0.6667, 0.8333, 0.5451], ["N", 0.5, 0.0, 0.5451], ["N", 0.6667, 0.3333, 0.5451], ["N", 0.8333, 0.6667, 0.5451], ["N", 0.8333, 0.1667, 0.5451], ["Ga", 0.0, 0.5, 0.5021], ["Ga", 0.1667, 0.8333, 0.5021], ["Ga", 0.0, 0.0, 0.5021], ["Ga", 0.1667, 0.3333, 0.5021], ["Ga", 0.3333, 0.6667, 0.5021], ["Ga", 0.3333, 0.1667, 0.5021], ["Ga", 0.5, 0.5, 0.5021], ["Ga", 0.6667, 0.8333, 0.5021], ["Ga", 0.5, 0.0, 0.5021], ["Ga", 0.6667, 0.3333, 0.5021], ["Ga", 0.8333, 0.6667, 0.5021], ["Ga", 0.8333, 0.1667, 0.5021], ["N", 0.1667, 0.6667, 0.488], ["N", 0.3333, 1.0, 0.488], ["N", 0.1667, 0.1667, 0.488], ["N", 0.3333, 0.5, 0.488], ["N", 0.5, 0.8333, 0.488], ["N", 0.5, 0.3333, 0.488], ["N", 0.6667, 0.6667, 0.488], ["N", 0.8333, 1.0, 0.488], ["N", 0.6667, 0.1667, 0.488], ["N", 0.8333, 0.5, 0.488], ["N", 0.0, 0.8333, 0.488], ["N", 1.0, 0.3333, 0.488], ["Ga", 0.1667, 0.6667, 0.4451], ["Ga", 0.3333, 1.0, 0.4451], ["Ga", 0.1667, 0.1667, 0.4451], ["Ga", 0.3333, 0.5, 0.4451], ["Ga", 0.5, 0.8333, 0.4451], ["Ga", 0.5, 0.3333, 0.4451], ["Ga", 0.6667, 0.6667, 0.4451], ["Ga", 0.8333, 1.0, 0.4451], ["Ga", 0.6667, 0.1667, 0.4451], ["Ga", 0.8333, 0.5, 0.4451], ["Ga", 0.0, 0.8333, 0.4451], ["Ga", 1.0, 0.3333, 0.4451], ["N", 0.0, 0.5, 0.431], ["N", 0.1667, 0.8333, 0.431], ["N", 0.0, 0.0, 0.431], ["N", 0.1667, 0.3333, 0.431], ["N", 0.3333, 0.6667, 0.431], ["N", 0.3333, 0.1667, 0.431], ["N", 0.5, 0.5, 0.431], ["N", 0.6667, 0.8333, 0.431], ["N", 0.5, 0.0, 0.431], ["N", 0.6667, 0.3333, 0.431], ["N", 0.8333, 0.6667, 0.431], ["N", 0.8333, 0.1667, 0.431], ["Ga", 0.0, 0.5, 0.388], ["Ga", 0.1667, 0.8333, 0.388], ["Ga", 0.0, 0.0, 0.388], ["Ga", 0.1667, 0.3333, 0.388], ["Ga", 0.3333, 0.6667, 0.388], ["Ga", 0.3333, 0.1667, 0.388], ["Ga", 0.5, 0.5, 0.388], ["Ga", 0.6667, 0.8333, 0.388], ["Ga", 0.5, 0.0, 0.388], ["Ga", 0.6667, 0.3333, 0.388], ["Ga", 0.8333, 0.6667, 0.388], ["Ga", 0.8333, 0.1667, 0.388], ["N", 0.1667, 0.6667, 0.374], ["N", 0.3333, 1.0, 0.374], ["N", 0.1667, 0.1667, 0.374], ["N", 0.3333, 0.5, 0.374], ["N", 0.5, 0.8333, 0.374], ["N", 0.5, 0.3333, 0.374], ["N", 0.6667, 0.6667, 0.374], ["N", 0.8333, 1.0, 0.374], ["N", 0.6667, 0.1667, 0.374], ["N", 0.8333, 0.5, 0.374], ["N", 0.0, 0.8333, 0.374], ["N", 1.0, 0.3333, 0.374], ["H", 0.3333, 1.0, 0.3516], ["H", 0.1667, 0.1667, 0.3516], ["H", 0.3333, 0.5, 0.3516], ["H", 0.5, 0.8333, 0.3516], ["H", 0.6667, 0.6667, 0.3516], ["H", 0.6667, 0.1667, 0.3516], ["H", 0.8333, 0.5, 0.3516], ["H", 0.0, 0.8333, 0.3516], ["H", 1.0, 0.3333, 0.3516], ["Ga", 0.9936, 0.5011, 0.9981], ["Ga", 0.1676, 0.8346, 0.0028], ["Ga", 0.0138, 0.0061, 0.9983], ["Ga", 0.1657, 0.3389, 0.0004], ["Ga", 0.3302, 0.6651, 0.9999], ["Ga", 0.335, 0.1679, 0.0], ["Ga", 0.497, 0.5011, 0.0001], ["Ga", 0.6672, 0.8329, 0.0072], ["Ga", 0.5011, 0.0018, 0.9987], ["Ga", 0.6655, 0.3372, 0.9984], ["Ga", 0.8297, 0.6678, 0.9978], ["Ga", 0.8344, 0.1678, 0.0008], ["N", 0.1639, 0.665, 0.014], ["N", 0.3344, 0.0025, 0.0149], ["N", 0.1719, 0.1739, 0.0142], ["N", 0.3317, 0.5012, 0.015], ["N", 0.4994, 0.8337, 0.0136], ["N", 0.4988, 0.334, 0.0138], ["N", 0.6666, 0.6668, 0.0151], ["N", 0.8392, 0.0011, 0.0125], ["N", 0.667, 0.1679, 0.0132], ["N", 0.8303, 0.5025, 0.014], ["N", 0.9984, 0.8349, 0.0135], ["N", 0.9969, 0.3362, 0.0143], ["Ga", 0.1658, 0.6655, 0.057], ["Ga", 0.3338, 0.001, 0.0574], ["Ga", 0.1682, 0.1682, 0.057], ["Ga", 0.3332, 0.4998, 0.0573], ["Ga", 0.498, 0.8334, 0.0575], ["Ga", 0.5, 0.3331, 0.0567], ["Ga", 0.6671, 0.6647, 0.0579], ["Ga", 0.8363, 0.002, 0.0574], ["Ga", 0.6664, 0.1674, 0.0565], ["Ga", 0.8332, 0.5001, 0.0565], ["Ga", 0.9989, 0.8332, 0.0567], ["Ga", 0.0002, 0.3348, 0.057], ["N", 0.0, 0.5, 0.0711], ["N", 0.1667, 0.8333, 0.0711], ["N", 0.0, 0.0, 0.0711], ["N", 0.1667, 0.3333, 0.0711], ["N", 0.3333, 0.6667, 0.0711], ["N", 0.3333, 0.1667, 0.0711], ["N", 0.5, 0.5, 0.0711], ["N", 0.6667, 0.8333, 0.0711], ["N", 0.5, 0.0, 0.0711], ["N", 0.6667, 0.3333, 0.0711], ["N", 0.8333, 0.6667, 0.0711], ["N", 0.8333, 0.1667, 0.0711], ["Ga", 0.0, 0.5, 0.1141], ["Ga", 0.1667, 0.8333, 0.1141], ["Ga", 0.0, 0.0, 0.1141], ["Ga", 0.1667, 0.3333, 0.1141], ["Ga", 0.3333, 0.6667, 0.1141], ["Ga", 0.3333, 0.1667, 0.1141], ["Ga", 0.5, 0.5, 0.1141], ["Ga", 0.6667, 0.8333, 0.1141], ["Ga", 0.5, 0.0, 0.1141], ["Ga", 0.6667, 0.3333, 0.1141], ["Ga", 0.8333, 0.6667, 0.1141], ["Ga", 0.8333, 0.1667, 0.1141], ["N", 0.1667, 0.6667, 0.1281], ["N", 0.3333, 1.0, 0.1281], ["N", 0.1667, 0.1667, 0.1281], ["N", 0.3333, 0.5, 0.1281], ["N", 0.5, 0.8333, 0.1281], ["N", 0.5, 0.3333, 0.1281], ["N", 0.6667, 0.6667, 0.1281], ["N", 0.8333, 1.0, 0.1281], ["N", 0.6667, 0.1667, 0.1281], ["N", 0.8333, 0.5, 0.1281], ["N", 0.0, 0.8333, 0.1281], ["N", 1.0, 0.3333, 0.1281], ["Ga", 0.1667, 0.6667, 0.1711], ["Ga", 0.3333, 1.0, 0.1711], ["Ga", 0.1667, 0.1667, 0.1711], ["Ga", 0.3333, 0.5, 0.1711], ["Ga", 0.5, 0.8333, 0.1711], ["Ga", 0.5, 0.3333, 0.1711], ["Ga", 0.6667, 0.6667, 0.1711], ["Ga", 0.8333, 1.0, 0.1711], ["Ga", 0.6667, 0.1667, 0.1711], ["Ga", 0.8333, 0.5, 0.1711], ["Ga", 0.0, 0.8333, 0.1711], ["Ga", 1.0, 0.3333, 0.1711], ["N", 0.0, 0.5, 0.1852], ["N", 0.1667, 0.8333, 0.1852], ["N", 0.0, 0.0, 0.1852], ["N", 0.1667, 0.3333, 0.1852], ["N", 0.3333, 0.6667, 0.1852], ["N", 0.3333, 0.1667, 0.1852], ["N", 0.5, 0.5, 0.1852], ["N", 0.6667, 0.8333, 0.1852], ["N", 0.5, 0.0, 0.1852], ["N", 0.6667, 0.3333, 0.1852], ["N", 0.8333, 0.6667, 0.1852], ["N", 0.8333, 0.1667, 0.1852], ["Ga", 0.0, 0.5, 0.2281], ["Ga", 0.1667, 0.8333, 0.2281], ["Ga", 0.0, 0.0, 0.2281], ["Ga", 0.1667, 0.3333, 0.2281], ["Ga", 0.3333, 0.6667, 0.2281], ["Ga", 0.3333, 0.1667, 0.2281], ["Ga", 0.5, 0.5, 0.2281], ["Ga", 0.6667, 0.8333, 0.2281], ["Ga", 0.5, 0.0, 0.2281], ["Ga", 0.6667, 0.3333, 0.2281], ["Ga", 0.8333, 0.6667, 0.2281], ["Ga", 0.8333, 0.1667, 0.2281], ["N", 0.1667, 0.6667, 0.2422], ["N", 0.3333, 1.0, 0.2422], ["N", 0.1667, 0.1667, 0.2422], ["N", 0.3333, 0.5, 0.2422], ["N", 0.5, 0.8333, 0.2422], ["N", 0.5, 0.3333, 0.2422], ["N", 0.6667, 0.6667, 0.2422], ["N", 0.8333, 1.0, 0.2422], ["N", 0.6667, 0.1667, 0.2422], ["N", 0.8333, 0.5, 0.2422], ["N", 0.0, 0.8333, 0.2422], ["N", 1.0, 0.3333, 0.2422], ["H", 0.3333, 1.0, 0.2646], ["H", 0.1667, 0.1667, 0.2646], ["H", 0.3333, 0.5, 0.2646], ["H", 0.5, 0.8333, 0.2646], ["H", 0.6667, 0.6667, 0.2646], ["H", 0.6667, 0.1667, 0.2646], ["H", 0.8333, 0.5, 0.2646], ["H", 0.0, 0.8333, 0.2646], ["H", 1.0, 0.3333, 0.2646], ["O", 0.0524, 0.6829, 0.8432], ["O", 0.9912, 0.1504, 0.7149], ["O", 0.8439, 0.1646, 0.9589], ["O", 0.9505, 0.0011, 0.9103], ["Hf", 0.6739, 0.9994, 0.8279], ["Be", 0.3332, 0.9776, 0.955], ["Be", 0.1006, 0.0556, 0.8945], ["Be", 0.5487, 0.126, 0.7313], ["O", 0.7847, 0.5611, 0.7505], ["N", 0.3268, 0.1863, 0.6612], ["N", 0.6137, 0.696, 0.7895], ["Be", 0.8884, 0.9701, 0.856], ["Hf", 0.3067, 0.1242, 0.7075], ["O", 0.4912, 0.7022, 0.7011], ["O", 0.5072, 0.3149, 0.9116], ["Hf", 0.8269, 0.5468, 0.8281], ["Hf", 0.8153, 0.4013, 0.7661], ["Be", 0.1015, 0.59, 0.8256], ["O", 0.1943, 0.9839, 0.9082], ["N", 0.9794, 0.5056, 0.9557], ["O", 0.1796, 0.8513, 0.9615], ["N", 0.487, 0.8285, 0.8336], ["N", 0.8685, 0.9359, 0.7643], ["N", 0.264, 0.9615, 0.8423], ["O", 0.2372, 0.3215, 0.8527], ["Hf", 0.9137, 0.7801, 0.7534], ["O", 0.7107, 0.864, 0.6547], ["N", 0.9899, 0.3318, 0.9084], ["N", 0.5691, 0.1117, 0.8379], ["O", 0.2266, 0.722, 0.6996], ["Be", 0.7603, 0.7482, 0.8148], ["O", 0.5945, 0.5644, 0.8942], ["O", 0.198, 0.3573, 0.7548], ["N", 0.6662, 0.4068, 0.8009], ["O", 0.349, 0.8267, 0.8754], ["O", 0.1377, 0.7796, 0.6532], ["Hf", 0.44, 0.7452, 0.7928], ["N", 0.0059, 0.0413, 0.6606], ["N", 0.504, 0.5287, 0.6566], ["Hf", 0.6447, 0.5164, 0.9355], ["O", 0.6325, 0.5259, 0.7054], ["Hf", 0.763, 0.0853, 0.7521], ["Be", 0.8438, 0.0125, 0.6582], ["O", 0.8279, 0.9199, 0.8228], ["N", 0.8227, 0.1477, 0.6559], ["O", 0.849, 0.3192, 0.7008], ["Hf", 0.6031, 0.257, 0.8731], ["Hf", 0.1363, 0.8381, 0.8073], ["O", 0.3756, 0.5758, 0.8623], ["O", 0.6859, 0.6166, 0.8381], ["N", 0.8244, 0.6683, 0.9562], ["O", 0.1373, 0.3452, 0.9604], ["O", 0.96, 0.5884, 0.7005], ["Hf", 0.3368, 0.5125, 0.6826], ["O", 0.125, 0.8149, 0.7591], ["Hf", 0.68, 0.7072, 0.6829], ["O", 0.331, 0.5112, 0.8038], ["Be", 0.6786, 0.6732, 0.8699], ["O", 0.5332, 0.227, 0.7065], ["N", 0.9148, 0.7554, 0.8013], ["N", 0.6443, 0.2019, 0.7619], ["O", 0.3586, 0.7963, 0.7529], ["O", 0.4702, 0.987, 0.9597], ["Be", 0.1865, 0.7018, 0.7632], ["O", 0.376, 0.9977, 0.7254], ["Hf", 0.5158, 0.4877, 0.7986], ["O", 0.4351, 0.2736, 0.8587], ["Hf", 0.9976, 0.2842, 0.6816], ["Be", 0.4087, 0.9362, 0.8472], ["Be", 0.6311, 0.5069, 0.7384], ["O", 0.1469, 0.4608, 0.7021], ["Be", 0.9837, 0.9937, 0.7004], ["O", 0.1019, 0.4506, 0.8366], ["O", 0.2987, 0.6395, 0.6539], ["O", 0.3458, 0.3505, 0.706], ["Be", 0.7133, 0.8543, 0.7787], ["Hf", 0.1204, 0.448, 0.7822], ["N", 0.6293, 0.0353, 0.7164], ["Hf", 0.4371, 0.8558, 0.7047], ["Hf", 0.148, 0.5137, 0.9312], ["N", 0.5012, 0.5189, 0.9597], ["O", 0.0022, 0.475, 0.6562], ["O", 0.0779, 0.06, 0.9599], ["O", 0.2013, 0.2095, 0.9112], ["Hf", 0.1652, 0.8276, 0.8795], ["O", 0.2769, 0.1765, 0.7474], ["O", 0.6842, 0.1962, 0.9044], ["N", 0.8011, 0.4042, 0.8612], ["Be", 0.309, 0.9189, 0.7547], ["Be", 0.8849, 0.8494, 0.8991], ["O", 0.9549, 0.7548, 0.8997], ["O", 0.8512, 0.1217, 0.8543], ["Hf", 0.2414, 0.1433, 0.8388], ["Be", 0.1714, 0.1768, 0.6593], ["Be", 0.1867, 0.6757, 0.6661], ["O", 0.3383, 0.0153, 0.7825], ["N", 0.6367, 0.9508, 0.7839], ["Be", 0.1033, 0.5758, 0.7141], ["O", 0.0563, 0.0299, 0.8607], ["Be", 0.2116, 0.0951, 0.9359], ["Be", 0.8761, 0.4502, 0.6787], ["O", 0.3169, 0.6333, 0.96], ["O", 0.9419, 0.4833, 0.8015], ["Hf", 0.9331, 0.3214, 0.8655], ["N", 0.6542, 0.3378, 0.9564], ["Hf", 0.0092, 0.7055, 0.9392], ["N", 0.2118, 0.6816, 0.799], ["N", 0.9349, 0.2754, 0.7647], ["Be", 0.0483, 0.2512, 0.7434], ["O", 0.7801, 0.8289, 0.8749], ["O", 0.3185, 0.498, 0.9168], ["O", 0.1203, 0.0357, 0.8001], ["O", 0.8285, 0.6852, 0.6558], ["Be", 0.3292, 0.3419, 0.7425], ["Be", 0.4019, 0.7278, 0.8617], ["Hf", 0.9945, 0.7665, 0.6837], ["O", 0.1147, 0.9616, 0.7047], ["Be", 0.394, 0.5583, 0.9465], ["Be", 0.4989, 0.2401, 0.9414], ["O", 0.1769, 0.3275, 0.6557], ["Be", 0.2634, 0.4684, 0.84], ["Hf", 0.5309, 0.3706, 0.6757], ["O", 0.4908, 0.4428, 0.756], ["Hf", 0.5283, 0.1884, 0.799], ["Hf", 0.6697, 0.1653, 0.6786], ["Hf", 0.3792, 0.4028, 0.8875], ["N", 0.8556, 0.815, 0.7085], ["Hf", 0.8079, 0.3013, 0.9375], ["Be", 0.2634, 0.119, 0.779], ["O", 0.371, 0.2459, 0.8017], ["O", 0.3478, 0.1362, 0.9562], ["O", 0.4943, 0.9798, 0.6625], ["O", 0.1312, 0.6644, 0.9089], ["N", 0.6939, 0.3522, 0.6585], ["Be", 0.9468, 0.9507, 0.7974], ["O", 0.0883, 0.5554, 0.7491], ["Hf", 0.0176, 0.1764, 0.9342]]}, "structure_after_r2scan": {"lattice_angstrom": [[9.567, 5.524, 0.0], [-9.567, 5.524, 0.0], [0.0, 0.0, 45.536]], "sites_fractional": [["Ga", 0.9982, 0.4945, 0.6164], ["Ga", 0.1644, 0.8295, 0.6138], ["Ga", 0.0002, 0.0007, 0.618], ["Ga", 0.1668, 0.3341, 0.6134], ["Ga", 0.3305, 0.6638, 0.6142], ["Ga", 0.3362, 0.1656, 0.6195], ["Ga", 0.4997, 0.5033, 0.6159], ["Ga", 0.6674, 0.8338, 0.6145], ["Ga", 0.4975, 0.9974, 0.6178], ["Ga", 0.6733, 0.3373, 0.6174], ["Ga", 0.8314, 0.667, 0.6151], ["Ga", 0.83, 0.1656, 0.6152], ["N", 0.1632, 0.6618, 0.6009], ["N", 0.3326, 0.9992, 0.6029], ["N", 0.169, 0.1656, 0.6027], ["N", 0.3327, 0.4994, 0.6009], ["N", 0.499, 0.8324, 0.6025], ["N", 0.5015, 0.3336, 0.6033], ["N", 0.6665, 0.6675, 0.6011], ["N", 0.8349, 0.0, 0.6013], ["N", 0.663, 0.1656, 0.6021], ["N", 0.8365, 0.5032, 0.6019], ["N", 0.9992, 0.8353, 0.6023], ["N", 0.9989, 0.33, 0.601], ["Ga", 0.1656, 0.6653, 0.5586], ["Ga", 0.3341, 0.0011, 0.5597], ["Ga", 0.1672, 0.1657, 0.5597], ["Ga", 0.3336, 0.5, 0.5584], ["Ga", 0.5002, 0.834, 0.5593], ["Ga", 0.5001, 0.3328, 0.5602], ["Ga", 0.6666, 0.6666, 0.5587], ["Ga", 0.8344, 0.0005, 0.559], ["Ga", 0.6659, 0.1666, 0.5595], ["Ga", 0.8336, 0.5002, 0.5593], ["Ga", 0.9995, 0.8342, 0.5593], ["Ga", 0.9996, 0.3329, 0.5587], ["N", 0.0, 0.5, 0.5451], ["N", 0.1667, 0.8333, 0.5451], ["N", 0.0, 0.0, 0.5451], ["N", 0.1667, 0.3333, 0.5451], ["N", 0.3333, 0.6667, 0.5451], ["N", 0.3333, 0.1667, 0.5451], ["N", 0.5, 0.5, 0.5451], ["N", 0.6667, 0.8333, 0.5451], ["N", 0.5, 0.0, 0.5451], ["N", 0.6667, 0.3333, 0.5451], ["N", 0.8333, 0.6667, 0.5451], ["N", 0.8333, 0.1667, 0.5451], ["Ga", 0.0, 0.5, 0.5021], ["Ga", 0.1667, 0.8333, 0.5021], ["Ga", 0.0, 0.0, 0.5021], ["Ga", 0.1667, 0.3333, 0.5021], ["Ga", 0.3333, 0.6667, 0.5021], ["Ga", 0.3333, 0.1667, 0.5021], ["Ga", 0.5, 0.5, 0.5021], ["Ga", 0.6667, 0.8333, 0.5021], ["Ga", 0.5, 0.0, 0.5021], ["Ga", 0.6667, 0.3333, 0.5021], ["Ga", 0.8333, 0.6667, 0.5021], ["Ga", 0.8333, 0.1667, 0.5021], ["N", 0.1667, 0.6667, 0.488], ["N", 0.3333, 1.0, 0.488], ["N", 0.1667, 0.1667, 0.488], ["N", 0.3333, 0.5, 0.488], ["N", 0.5, 0.8333, 0.488], ["N", 0.5, 0.3333, 0.488], ["N", 0.6667, 0.6667, 0.488], ["N", 0.8333, 1.0, 0.488], ["N", 0.6667, 0.1667, 0.488], ["N", 0.8333, 0.5, 0.488], ["N", 0.0, 0.8333, 0.488], ["N", 1.0, 0.3333, 0.488], ["Ga", 0.1667, 0.6667, 0.4451], ["Ga", 0.3333, 1.0, 0.4451], ["Ga", 0.1667, 0.1667, 0.4451], ["Ga", 0.3333, 0.5, 0.4451], ["Ga", 0.5, 0.8333, 0.4451], ["Ga", 0.5, 0.3333, 0.4451], ["Ga", 0.6667, 0.6667, 0.4451], ["Ga", 0.8333, 1.0, 0.4451], ["Ga", 0.6667, 0.1667, 0.4451], ["Ga", 0.8333, 0.5, 0.4451], ["Ga", 0.0, 0.8333, 0.4451], ["Ga", 1.0, 0.3333, 0.4451], ["N", 0.0, 0.5, 0.431], ["N", 0.1667, 0.8333, 0.431], ["N", 0.0, 0.0, 0.431], ["N", 0.1667, 0.3333, 0.431], ["N", 0.3333, 0.6667, 0.431], ["N", 0.3333, 0.1667, 0.431], ["N", 0.5, 0.5, 0.431], ["N", 0.6667, 0.8333, 0.431], ["N", 0.5, 0.0, 0.431], ["N", 0.6667, 0.3333, 0.431], ["N", 0.8333, 0.6667, 0.431], ["N", 0.8333, 0.1667, 0.431], ["Ga", 0.0, 0.5, 0.388], ["Ga", 0.1667, 0.8333, 0.388], ["Ga", 0.0, 0.0, 0.388], ["Ga", 0.1667, 0.3333, 0.388], ["Ga", 0.3333, 0.6667, 0.388], ["Ga", 0.3333, 0.1667, 0.388], ["Ga", 0.5, 0.5, 0.388], ["Ga", 0.6667, 0.8333, 0.388], ["Ga", 0.5, 0.0, 0.388], ["Ga", 0.6667, 0.3333, 0.388], ["Ga", 0.8333, 0.6667, 0.388], ["Ga", 0.8333, 0.1667, 0.388], ["N", 0.1667, 0.6667, 0.374], ["N", 0.3333, 1.0, 0.374], ["N", 0.1667, 0.1667, 0.374], ["N", 0.3333, 0.5, 0.374], ["N", 0.5, 0.8333, 0.374], ["N", 0.5, 0.3333, 0.374], ["N", 0.6667, 0.6667, 0.374], ["N", 0.8333, 1.0, 0.374], ["N", 0.6667, 0.1667, 0.374], ["N", 0.8333, 0.5, 0.374], ["N", 0.0, 0.8333, 0.374], ["N", 1.0, 0.3333, 0.374], ["H", 0.3333, 1.0, 0.3516], ["H", 0.1667, 0.1667, 0.3516], ["H", 0.3333, 0.5, 0.3516], ["H", 0.5, 0.8333, 0.3516], ["H", 0.6667, 0.6667, 0.3516], ["H", 0.6667, 0.1667, 0.3516], ["H", 0.8333, 0.5, 0.3516], ["H", 0.0, 0.8333, 0.3516], ["H", 1.0, 0.3333, 0.3516], ["Ga", 0.9935, 0.4996, 0.9981], ["Ga", 0.1677, 0.8331, 0.0033], ["Ga", 0.0139, 0.0051, 0.9989], ["Ga", 0.1655, 0.337, 0.0006], ["Ga", 0.3302, 0.6637, 0.9999], ["Ga", 0.3351, 0.1669, 0.0], ["Ga", 0.4977, 0.5004, 0.0003], ["Ga", 0.6678, 0.8319, 0.0068], ["Ga", 0.5011, 0.0005, 0.9987], ["Ga", 0.6664, 0.337, 0.9983], ["Ga", 0.8301, 0.666, 0.9983], ["Ga", 0.8345, 0.1671, 0.0008], ["N", 0.1645, 0.6638, 0.0142], ["N", 0.3347, 0.0018, 0.0151], ["N", 0.1728, 0.1731, 0.0146], ["N", 0.3321, 0.5002, 0.0152], ["N", 0.4999, 0.8325, 0.0136], ["N", 0.4992, 0.3329, 0.0139], ["N", 0.6672, 0.6663, 0.0153], ["N", 0.8395, 0.0004, 0.0127], ["N", 0.6673, 0.1669, 0.0133], ["N", 0.8308, 0.5013, 0.0144], ["N", 0.9989, 0.834, 0.0139], ["N", 0.9971, 0.335, 0.0145], ["Ga", 0.1656, 0.665, 0.0569], ["Ga", 0.3338, 0.001, 0.0574], ["Ga", 0.1685, 0.1683, 0.057], ["Ga", 0.3331, 0.4996, 0.0572], ["Ga", 0.498, 0.8332, 0.0573], ["Ga", 0.5, 0.3329, 0.0566], ["Ga", 0.6672, 0.6648, 0.0578], ["Ga", 0.8362, 0.0018, 0.0573], ["Ga", 0.6664, 0.1674, 0.0563], ["Ga", 0.8331, 0.4999, 0.0565], ["Ga", 0.9989, 0.833, 0.0568], ["Ga", 0.0001, 0.3348, 0.0569], ["N", 0.0, 0.5, 0.0711], ["N", 0.1667, 0.8333, 0.0711], ["N", 0.0, 0.0, 0.0711], ["N", 0.1667, 0.3333, 0.0711], ["N", 0.3333, 0.6667, 0.0711], ["N", 0.3333, 0.1667, 0.0711], ["N", 0.5, 0.5, 0.0711], ["N", 0.6667, 0.8333, 0.0711], ["N", 0.5, 0.0, 0.0711], ["N", 0.6667, 0.3333, 0.0711], ["N", 0.8333, 0.6667, 0.0711], ["N", 0.8333, 0.1667, 0.0711], ["Ga", 0.0, 0.5, 0.1141], ["Ga", 0.1667, 0.8333, 0.1141], ["Ga", 0.0, 0.0, 0.1141], ["Ga", 0.1667, 0.3333, 0.1141], ["Ga", 0.3333, 0.6667, 0.1141], ["Ga", 0.3333, 0.1667, 0.1141], ["Ga", 0.5, 0.5, 0.1141], ["Ga", 0.6667, 0.8333, 0.1141], ["Ga", 0.5, 0.0, 0.1141], ["Ga", 0.6667, 0.3333, 0.1141], ["Ga", 0.8333, 0.6667, 0.1141], ["Ga", 0.8333, 0.1667, 0.1141], ["N", 0.1667, 0.6667, 0.1281], ["N", 0.3333, 1.0, 0.1281], ["N", 0.1667, 0.1667, 0.1281], ["N", 0.3333, 0.5, 0.1281], ["N", 0.5, 0.8333, 0.1281], ["N", 0.5, 0.3333, 0.1281], ["N", 0.6667, 0.6667, 0.1281], ["N", 0.8333, 1.0, 0.1281], ["N", 0.6667, 0.1667, 0.1281], ["N", 0.8333, 0.5, 0.1281], ["N", 0.0, 0.8333, 0.1281], ["N", 1.0, 0.3333, 0.1281], ["Ga", 0.1667, 0.6667, 0.1711], ["Ga", 0.3333, 1.0, 0.1711], ["Ga", 0.1667, 0.1667, 0.1711], ["Ga", 0.3333, 0.5, 0.1711], ["Ga", 0.5, 0.8333, 0.1711], ["Ga", 0.5, 0.3333, 0.1711], ["Ga", 0.6667, 0.6667, 0.1711], ["Ga", 0.8333, 1.0, 0.1711], ["Ga", 0.6667, 0.1667, 0.1711], ["Ga", 0.8333, 0.5, 0.1711], ["Ga", 0.0, 0.8333, 0.1711], ["Ga", 1.0, 0.3333, 0.1711], ["N", 0.0, 0.5, 0.1852], ["N", 0.1667, 0.8333, 0.1852], ["N", 0.0, 0.0, 0.1852], ["N", 0.1667, 0.3333, 0.1852], ["N", 0.3333, 0.6667, 0.1852], ["N", 0.3333, 0.1667, 0.1852], ["N", 0.5, 0.5, 0.1852], ["N", 0.6667, 0.8333, 0.1852], ["N", 0.5, 0.0, 0.1852], ["N", 0.6667, 0.3333, 0.1852], ["N", 0.8333, 0.6667, 0.1852], ["N", 0.8333, 0.1667, 0.1852], ["Ga", 0.0, 0.5, 0.2281], ["Ga", 0.1667, 0.8333, 0.2281], ["Ga", 0.0, 0.0, 0.2281], ["Ga", 0.1667, 0.3333, 0.2281], ["Ga", 0.3333, 0.6667, 0.2281], ["Ga", 0.3333, 0.1667, 0.2281], ["Ga", 0.5, 0.5, 0.2281], ["Ga", 0.6667, 0.8333, 0.2281], ["Ga", 0.5, 0.0, 0.2281], ["Ga", 0.6667, 0.3333, 0.2281], ["Ga", 0.8333, 0.6667, 0.2281], ["Ga", 0.8333, 0.1667, 0.2281], ["N", 0.1667, 0.6667, 0.2422], ["N", 0.3333, 1.0, 0.2422], ["N", 0.1667, 0.1667, 0.2422], ["N", 0.3333, 0.5, 0.2422], ["N", 0.5, 0.8333, 0.2422], ["N", 0.5, 0.3333, 0.2422], ["N", 0.6667, 0.6667, 0.2422], ["N", 0.8333, 1.0, 0.2422], ["N", 0.6667, 0.1667, 0.2422], ["N", 0.8333, 0.5, 0.2422], ["N", 0.0, 0.8333, 0.2422], ["N", 1.0, 0.3333, 0.2422], ["H", 0.3333, 1.0, 0.2646], ["H", 0.1667, 0.1667, 0.2646], ["H", 0.3333, 0.5, 0.2646], ["H", 0.5, 0.8333, 0.2646], ["H", 0.6667, 0.6667, 0.2646], ["H", 0.6667, 0.1667, 0.2646], ["H", 0.8333, 0.5, 0.2646], ["H", 0.0, 0.8333, 0.2646], ["H", 1.0, 0.3333, 0.2646], ["O", 0.0461, 0.6789, 0.8441], ["O", 0.9894, 0.1494, 0.7151], ["O", 0.8407, 0.1628, 0.9591], ["O", 0.9437, 0.9934, 0.9122], ["Hf", 0.6683, 0.9962, 0.8295], ["Be", 0.331, 0.9739, 0.9551], ["Be", 0.0926, 0.0453, 0.8961], ["Be", 0.5413, 0.1207, 0.7323], ["O", 0.7768, 0.5602, 0.7513], ["N", 0.3219, 0.1856, 0.6614], ["N", 0.6105, 0.6932, 0.791], ["Be", 0.882, 0.9659, 0.8566], ["Hf", 0.3046, 0.1248, 0.7077], ["O", 0.4879, 0.6924, 0.7029], ["O", 0.504, 0.3127, 0.9122], ["Hf", 0.8235, 0.5457, 0.829], ["Hf", 0.8086, 0.4005, 0.7668], ["Be", 0.0908, 0.5832, 0.8256], ["O", 0.1838, 0.9719, 0.9106], ["N", 0.9787, 0.5052, 0.956], ["O", 0.1786, 0.8475, 0.9624], ["N", 0.4832, 0.8267, 0.8362], ["N", 0.8621, 0.9334, 0.7654], ["N", 0.259, 0.9583, 0.8436], ["O", 0.2273, 0.3164, 0.8538], ["Hf", 0.9058, 0.7804, 0.7537], ["O", 0.7069, 0.8586, 0.655], ["N", 0.9876, 0.3287, 0.9091], ["N", 0.5635, 0.1099, 0.8389], ["O", 0.2318, 0.7322, 0.701], ["Be", 0.7558, 0.7446, 0.8157], ["O", 0.5889, 0.5622, 0.8946], ["O", 0.1932, 0.3551, 0.7552], ["N", 0.6611, 0.4027, 0.8018], ["O", 0.342, 0.8237, 0.8771], ["O", 0.1453, 0.7893, 0.6536], ["Hf", 0.4349, 0.7353, 0.796], ["N", 0.0024, 0.0381, 0.6606], ["N", 0.501, 0.5264, 0.657], ["Hf", 0.6432, 0.5153, 0.9356], ["O", 0.6279, 0.5215, 0.7059], ["Hf", 0.7565, 0.0835, 0.7536], ["Be", 0.8396, 0.008, 0.6585], ["O", 0.8218, 0.9154, 0.8235], ["N", 0.816, 0.1413, 0.6566], ["O", 0.8406, 0.3147, 0.7021], ["Hf", 0.6002, 0.2561, 0.8735], ["Hf", 0.1325, 0.8344, 0.8086], ["O", 0.3669, 0.5716, 0.8635], ["O", 0.6822, 0.6132, 0.8391], ["N", 0.8223, 0.6655, 0.957], ["O", 0.1361, 0.3407, 0.9609], ["O", 0.9608, 0.5865, 0.6991], ["Hf", 0.3304, 0.5084, 0.6828], ["O", 0.1223, 0.8145, 0.7593], ["Hf", 0.6759, 0.704, 0.6836], ["O", 0.3273, 0.5077, 0.8056], ["Be", 0.6723, 0.6709, 0.8704], ["O", 0.5261, 0.22, 0.7069], ["N", 0.9122, 0.7548, 0.8022], ["N", 0.6397, 0.1997, 0.7627], ["O", 0.3604, 0.768, 0.7552], ["O", 0.4685, 0.9839, 0.9599], ["Be", 0.1855, 0.7002, 0.7643], ["O", 0.3699, 0.9936, 0.7284], ["Hf", 0.5111, 0.4836, 0.7993], ["O", 0.428, 0.2698, 0.8597], ["Hf", 0.9882, 0.2865, 0.6816], ["Be", 0.4047, 0.9342, 0.8489], ["Be", 0.6239, 0.5043, 0.7389], ["O", 0.1443, 0.4649, 0.7019], ["Be", 0.9832, 0.9955, 0.6999], ["O", 0.0961, 0.448, 0.8375], ["O", 0.3, 0.645, 0.6544], ["O", 0.3401, 0.3458, 0.7066], ["Be", 0.7084, 0.854, 0.7808], ["Hf", 0.1139, 0.4452, 0.7817], ["N", 0.6206, 0.028, 0.7176], ["Hf", 0.4322, 0.8373, 0.7156], ["Hf", 0.1453, 0.5131, 0.9312], ["N", 0.5, 0.5163, 0.96], ["O", 0.9789, 0.4472, 0.6554], ["O", 0.0767, 0.0575, 0.9607], ["O", 0.1964, 0.2004, 0.9117], ["Hf", 0.1581, 0.8221, 0.8797], ["O", 0.271, 0.1719, 0.7484], ["O", 0.6821, 0.1926, 0.9042], ["N", 0.7997, 0.4032, 0.8622], ["Be", 0.2767, 0.9391, 0.7553], ["Be", 0.8761, 0.844, 0.8996], ["O", 0.943, 0.7464, 0.8998], ["O", 0.8492, 0.1188, 0.8554], ["Hf", 0.2336, 0.1395, 0.8401], ["Be", 0.1663, 0.1759, 0.6594], ["Be", 0.2232, 0.718, 0.6674], ["O", 0.3272, 0.0146, 0.7845], ["N", 0.6306, 0.9486, 0.7859], ["Be", 0.0991, 0.5768, 0.7135], ["O", 0.049, 0.0204, 0.8624], ["Be", 0.2077, 0.09, 0.9368], ["Be", 0.8641, 0.4405, 0.6785], ["O", 0.3146, 0.6288, 0.9603], ["O", 0.9372, 0.4822, 0.8022], ["Hf", 0.9303, 0.3183, 0.866], ["N", 0.6533, 0.3367, 0.9566], ["Hf", 0.0072, 0.7071, 0.9392], ["N", 0.2056, 0.6797, 0.8002], ["N", 0.9309, 0.2745, 0.7654], ["Be", 0.0434, 0.246, 0.7436], ["O", 0.7715, 0.8271, 0.8758], ["O", 0.3117, 0.4881, 0.9179], ["O", 0.1137, 0.0374, 0.8016], ["O", 0.8274, 0.6835, 0.6561], ["Be", 0.3232, 0.3381, 0.7429], ["Be", 0.395, 0.7244, 0.8637], ["Hf", 0.9934, 0.7657, 0.6835], ["O", 0.1139, 0.9614, 0.7048], ["Be", 0.3865, 0.5485, 0.9472], ["Be", 0.4967, 0.2401, 0.9419], ["O", 0.1724, 0.3267, 0.6559], ["Be", 0.2555, 0.4642, 0.8408], ["Hf", 0.5276, 0.3679, 0.6758], ["O", 0.4846, 0.4398, 0.7567], ["Hf", 0.5227, 0.1855, 0.8], ["Hf", 0.6573, 0.1541, 0.6789], ["Hf", 0.3741, 0.3998, 0.8877], ["N", 0.8548, 0.8128, 0.7088], ["Hf", 0.8059, 0.2981, 0.937], ["Be", 0.256, 0.1239, 0.781], ["O", 0.3657, 0.2464, 0.8029], ["O", 0.3466, 0.1338, 0.9568], ["O", 0.4949, 0.9964, 0.6584], ["O", 0.1242, 0.6589, 0.9092], ["N", 0.6894, 0.3486, 0.659], ["Be", 0.9412, 0.9455, 0.7985], ["O", 0.0843, 0.5573, 0.7492], ["Hf", 0.0169, 0.1742, 0.9343]]}, "definitions": "The barrier for holes is the channel's valence edge less the insulator's, and that for electrons is the insulator's conduction edge less the channel's. By our own rule, the glass's valence edge passes over one filled level for every 20 anions, which in oxides usually puts it 0.2 to 0.7 eV under the highest, and with nitrogen can put it further. Its conduction edge passes over up to as many empty levels that are spread over fewer than ten atoms.", "run_times": ["r²SCAN and HSE06 on the channel's crystal (4 atoms): 11 s on 16 vCPUs (Intel Xeon).", "melt, quench and vibrations of the glass with PET-MAD, 6 runs (120 atoms): 2,384 to 2,789 s each on 4 vCPUs (AMD EPYC).", "r²SCAN relaxation of the glass in the DFT code, 6 runs (120 atoms): 161 to 2,088 s each on 16 vCPUs (AMD EPYC, Intel Xeon).", "levels of the glass in the DFT code, once with HSE06 and twice with dielectric-dependent PBE0, 6 runs (120 atoms): 482 to 999 s each on 16 vCPUs (AMD EPYC, Intel Xeon).", "melt and quench of the insulator on the channel with PET-MAD, 10 runs (305 atoms): 638 to 2,749 s each on 16 vCPUs (AMD EPYC, Intel Xeon).", "r²SCAN relaxation of the stack in the DFT code, 10 runs (395 atoms): 361 to 945 s each on 16 vCPUs (AMD EPYC, Intel Xeon)."]}